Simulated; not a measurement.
{"formula": "Mo2Pt9Cu", "space_group": "P4/mmm", "property": "altermagnetism and spin splitting", "method": {"name": "r²SCAN", "program": "dft", "known_error": "Its classing of a given order agreed with a second analysis for all 137 antiferromagnets in our tests, so it is as sure as the calculated order and structure."}, "notes": ["The values leave out spin–orbit coupling.", "The remaining notes are on the crystal's structure and ground state.", "r²SCAN can give a metal moments that are too large, or that the real one lacks, and can choose the wrong order."], "caution": "The crystal's structure or ground state is in some doubt; see the notes after the results.", "values": {"is_altermagnet": false, "largest_spin_moment_within_a_sphere_μB": 0.82}, "structure": {"cell": {"a": 3.924, "c": 11.702}, "sites": [["Mo", "2g", 0, 0, 0.3238], ["Pt", "1c", 0.5, 0.5, 0], ["Pt", "2e", 0, 0.5, 0.5], ["Pt", "2h", 0.5, 0.5, 0.3333], ["Pt", "4i", 0, 0.5, 0.1663], ["Cu", "1a", 0, 0, 0]], "relaxed_in": "r²SCAN", "starting_structure": "a calculated one from the Alexandria database"}, "ground_state": {"method": "r²SCAN", "program": "dft", "energy_above_hull_meV_per_atom": 65, "magnetic_order": "antiferromagnetic", "kind_of_order_is_decided_in_this_method": false}, "notes_on_the_results": {"notes": ["In the calculated order, spins are parallel out to 6.91 Å, and opposed in all of the Mo–Mo pairs at 7.58 Å and in none at 7.85 Å. The real crystal's pattern can be another.", "It isn't an altermagnet, since a translation takes one spin's atoms to the other's, which makes the two spins' bands the same at every k-point. None of the orders that were searched is one.", "The remaining notes are on the crystal's structure and ground state.", "The magnetic order is undecided, since the lowest states are too close to rank with confidence."]}}